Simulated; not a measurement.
{"formula": "C12H34N2Nd2O26P4", "space_group": "P-1", "property": "relaxed structure and formation energy", "method": {"name": "r²SCAN+rVV10", "program": "our DFT code", "known_error": "On molecular and organic crystals with hydrogen in our tests, none with a Hubbard U, it put 14 formation energies 0.1 eV per atom below their measured enthalpies, and made volumes 5% too small, on average. Its competing phases and elements may have used any of our builds. Put on one zero, their energies agreed within 0.13 meV per atom in nine of ten, but about one magnetic run in fifty ended in another state."}, "notes": ["The hull is built from a list of measured and predicted phases of these elements, in the same method. Most of those were relaxed by a learned potential and then loosely by DFT, which in a few left the potential's cell as it was.", "The formation energy leaves out zero-point energy, which matters with so much hydrogen, and in our tests those of compounds rich in N–H bonds lay 0.06 to 0.19 eV per atom below their measured enthalpies.", "An organic compound can lie far above the hull and still keep, since its bonds change only over high barriers.", "The groups are judged by their atoms' distances, and leave out bonds to metals.", "A label such as H1 counts that element's sites, in the structure's order.", "Our list of phases has no other structure of this formula, so none was compared.", "Nd is calculated as trivalent, with its 4f electrons held in the core, so their moment and levels are left out. Its PAW file is pslibrary's, regenerated with an added f projector that was set by agreement with VASP.", "Holding 4f in the core leaves false steps in formation energy from one lanthanide to the next. In our tests against measurement, and relative to La₂O₃, the sesquioxides in plain r²SCAN are bound too weakly by 0.4 eV for each Pr, 0.25 for Nd and 0.1 for Sm, and too strongly by up to 0.1 for Tb to Er and 0.2 for Tm. Gd's and Lu's, with 4f in the valence, are 0.15 and 0.2 too weak on that scale. The steps are smaller in alloys. The energy above the hull mostly cancels these steps. A frozen 4f shell overstates the lanthanides' contraction. In our r²SCAN tests against measured cells, insulators' volumes were typically 2% too large with Pr or Nd and 1 to 2% too small with Dy to Tm, against 0.5% too large with Y, La or Lu.", "The gap in r²SCAN+rVV10 is usually too narrow, but the 4f levels that are left out, above all Pr's and Tb's, can really lie inside a wide gap, and make the real one narrower still."], "structure": {"cell": {"a": 9.352, "b": 9.659, "c": 9.68, "alpha": 106.56, "beta": 98.91, "gamma": 110.54}, "sites": [["N", "2i", 0.2413, 0.3333, 0.1877], ["H", "2i", 0.0476, 0.1125, 0.1208], ["H", "2i", 0.1122, 0.2387, 0.9605], ["H", "2i", 0.1586, 0.1879, 0.3088], ["H", "2i", 0.1724, 0.3901, 0.2318], ["H", "2i", 0.2571, 0.9034, 0.9126], ["H", "2i", 0.2366, 0.6641, 0.8197], ["H", "2i", 0.3186, 0.2914, -0.0088], ["H", "2i", 0.3264, 0.4717, 0.4869], ["H", "2i", 0.3514, 0.0678, 0.6635], ["H", "2i", 0.383, 0.7961, 0.8008], ["H", "2i", 0.3994, 0.3233, 0.4548], ["H", "2i", 0.4348, 0.8246, 0.5608], ["H", "2i", 0.441, 0.8263, 0.399], ["H", "2i", 0.4373, 0.5519, 0.2862], ["H", "2i", 0.4757, 0.724, 0.1304], ["H", "2i", 0.486, 0.386, 0.2414], ["H", "2i", 0.4942, 0.0399, 0.7472], ["Nd", "2i", 0.0901, 0.7267, 0.316], ["C", "2i", 0.0313, 0.4436, 0.4529], ["C", "2i", 0.0831, 0.0414, 0.5586], ["C", "2i", 0.1692, 0.1713, 0.1951], ["C", "2i", 0.2302, 0.3284, 0.0304], ["C", "2i", 0.4074, 0.4334, 0.2895], ["C", "2i", 0.4184, 0.4394, 0.4488], ["P", "2i", 0.2486, 0.5174, 0.0138], ["P", "2i", 0.2641, 0.0349, 0.148], ["O", "2i", 0.0304, 0.3285, 0.4873], ["O", "2i", 0.0807, 0.4796, 0.3489], ["O", "2i", 0.1069, 0.1544, 0.6738], ["O", "2i", 0.1606, 0.4767, 0.853], ["O", "2i", 0.1591, 0.8913, 0.1738], ["O", "2i", 0.183, 0.9861, 0.5262], ["O", "2i", 0.1896, 0.5948, 0.1358], ["O", "2i", 0.246, 1.0018, 0.9767], ["O", "2i", 0.2718, 0.7641, 0.8021], ["O", "2i", 0.369, 0.7909, 0.4588], ["O", "2i", 0.4291, 0.6229, 0.0385], ["O", "2i", 0.4372, 0.1087, 0.2396], ["O", "2i", 0.4638, 0.1214, 0.7271]], "relaxed_in": "r²SCAN+rVV10", "before_relaxation": {"source": "a measured one from the Crystallography Open Database", "space_group": "P-1", "cell": {"a": 9.548, "b": 9.729, "c": 9.779, "alpha": 106.75, "beta": 98.67, "gamma": 110.26}, "sites": [["N", "2i", 0.2427, 0.332, 0.1946], ["H", "2i", 0.0651, 0.1193, 0.1396], ["H", "2i", 0.1283, 0.2424, 0.9733], ["H", "2i", 0.1655, 0.1859, 0.304], ["H", "2i", 0.1849, 0.3835, 0.2305], ["H", "2i", 0.2532, 0.92, 0.9441], ["H", "2i", 0.259, 0.702, 0.83], ["H", "2i", 0.3088, 0.2993, 0.0026], ["H", "2i", 0.3432, 0.4746, 0.4873], ["H", "2i", 0.351, 0.08, 0.687], ["H", "2i", 0.382, 0.802, 0.814], ["H", "2i", 0.4018, 0.3393, 0.4576], ["H", "2i", 0.408, 0.821, 0.525], ["H", "2i", 0.426, 0.808, 0.387], ["H", "2i", 0.4379, 0.5348, 0.2882], ["H", "2i", 0.4503, 0.6927, 0.1071], ["H", "2i", 0.4731, 0.3844, 0.2528], ["H", "2i", 0.479, 0.066, 0.763], ["Nd", "2i", 0.0882, 0.7264, 0.316], ["C", "2i", 0.0339, 0.446, 0.4563], ["C", "2i", 0.0807, 0.0393, 0.559], ["C", "2i", 0.1712, 0.1707, 0.2029], ["C", "2i", 0.2277, 0.3255, 0.0367], ["C", "2i", 0.4048, 0.4299, 0.2913], ["C", "2i", 0.4204, 0.4418, 0.4519], ["P", "2i", 0.2421, 0.512, 0.0179], ["P", "2i", 0.2622, 0.0329, 0.1527], ["O", "2i", 0.0353, 0.3334, 0.4916], ["O", "2i", 0.0855, 0.4839, 0.3544], ["O", "2i", 0.1034, 0.1529, 0.6717], ["O", "2i", 0.1506, 0.4688, 0.8614], ["O", "2i", 0.1627, 0.893, 0.1821], ["O", "2i", 0.1767, 0.9807, 0.5285], ["O", "2i", 0.1917, 0.594, 0.1421], ["O", "2i", 0.2343, 0.996, 0.982], ["O", "2i", 0.2769, 0.7646, 0.8059], ["O", "2i", 0.3662, 0.7988, 0.4549], ["O", "2i", 0.4163, 0.6114, 0.0335], ["O", "2i", 0.4321, 0.104, 0.2345], ["O", "2i", 0.4586, 0.1251, 0.7348]]}}, "values": {"formation_energy_eV_per_atom": -1.157, "energy_above_hull_meV_per_atom": 138, "band_gap_eV": 4.25, "gap_is_direct": false, "least_direct_gap_eV": 4.26, "density_g_per_cm3": 2.28, "volume_Å3_per_atom": 9.41, "magnetic_order_without_4f_moments": "none", "covalent_groups_of_non_metals_per_formula_unit": {"C8H22N2O12P4": 1, "H2O": 6, "C2O4": 2}, "dimensions_of_bonding": 3, "is_polar": false, "nearest_neighbours_Å": {"H–O": 0.97, "N–H": 1.05, "H–C": 1.09, "C–O": 1.24, "P–O": 1.5, "Nd–O": 2.37}, "neighbours": {"N": "1 H at 1.05 Å and 3 C at 1.50 Å", "H1, H2, H3, H7, H8, H11, H14 and H16": "1 C at 1.09 Å", "H4": "1 N at 1.05 Å, facing 1 O at 1.74 Å (N–H···O 165°)", "H5, H9, H13 and H15": "1 O at 0.99 to 1.03 Å, facing 1 O at 1.53 to 1.71 Å (O–H···O 167 to 176°)", "H6, H10, H12 and H17": "1 O at 0.97 to 0.98 Å, facing 1 O at 1.77 to 1.90 Å (O–H···O 159 to 180°)", "Nd": "8 O at 2.37 to 2.52 Å [NdO₈ triangular dodecahedron]", "C1 and C2": "2 O at 1.24 to 1.27 Å (126° apart) and 1 C at 1.55 Å", "C3 and C4": "2 H at 1.09 Å (106 to 108° apart), 1 N at 1.50 Å and 1 P at 1.83 Å (N–C–P 112 to 120°)", "C5": "2 H at 1.09 Å (109° apart), 1 N at 1.50 Å and 1 C at 1.51 Å (N–C–C 112°)", "C6": "2 H at 1.09 Å (108° apart) and 2 C at 1.51 and 1.52 Å (C–C–C 110°)", "P1 and P2": "3 O at 1.50 to 1.57 Å and 1 C at 1.83 Å", "O1, O2, O3 and O6": "1 C at 1.24 to 1.27 Å and 1 Nd at 2.45 to 2.49 Å", "O4, O5 and O7": "1 P at 1.50 to 1.51 Å and 1 Nd at 2.37 to 2.40 Å", "O8 and O11": "1 H at 1.01 to 1.03 Å and 1 P at 1.57 Å", "O9 and O13": "2 H at 0.98 to 0.99 Å (108° apart)", "O10": "2 H at 0.97 and 0.99 Å (107° apart) and 1 Nd at 2.52 Å", "O12": "1 P at 1.52 Å"}, "lowest_mixture_of_other_formulas": [{"formula": "H2O", "space_group": "R-3", "share_of_atoms": 0.375, "formation_energy_eV_per_atom": -1.067, "structure_is_from": "the Materials Project"}, {"formula": "NH4H2PO4", "space_group": "Fdd2", "share_of_atoms": 0.3, "formation_energy_eV_per_atom": -1.296, "structure_is_from": "the Materials Project"}, {"formula": "NdPO4", "space_group": "P2_1/c", "share_of_atoms": 0.15, "formation_energy_eV_per_atom": -3.316, "structure_is_from": "the Materials Project"}, {"formula": "C", "share_of_atoms": 0.144}, {"formula": "CH4", "space_group": "I-43m", "share_of_atoms": 0.031, "formation_energy_eV_per_atom": -0.258, "structure_is_from": "the Materials Project"}], "energy_above_that_mixture_meV_per_atom": 138}, "measured": ["Measured at an unlisted temperature: a = 9.548 Å, b = 9.729 Å, c = 9.779 Å, α = 106.75°, β = 98.67° and γ = 110.26° (Ying and Mao, Crystal Growth & Design, 2006; COD 4504757). The relaxed volume is 4.0% smaller. In the measured cell, the relaxed fractional coordinates put every atom but H within 0.16 Å of its measured place, and every H within 0.39 Å. A measured place of H is often rough, above all where it was found with X-rays, which hardly see H and put it too near the atom that it is bonded to."], "notes_on_the_results": {"notes": ["DFT reaches this structure both by itself and after a learned potential has taken the relaxation's first steps. No distortion of lower symmetry was looked for, except any that an order of spins or orbitals brings, so the crystal may be unstable against one.", "Through its 8 O, Nd shares corners with 3 P. Through its 3 O, P1 shares corners with 2 Nd. Through its 3 O, P2 shares a corner with 1 Nd. That count leaves out N and C.", "The formation energy is relative to N₂ molecules, H₂ molecules, double hcp Nd, graphite, black P (measured enthalpies usually start from red P or else from white P, which lies higher) and O₂ molecules.", "No moments survive from a start with parallel spins.", "The band gap is indirect, from the zone-boundary point k = (0.5, 0, 0) to the zone-boundary point k = (0, 0.5, 0). The least direct gap lies at Γ. Here k is in the reciprocal axes of the conventional cell."]}, "run_times": {"relaxation_and_ground_state": ["The learned potential PET-OMat, first guess at the structure, which DFT may not use (80 atoms): 38 s on 4 vCPUs (AMD EPYC).", "Our DFT code, r²SCAN+rVV10 single point, 2 runs (80 atoms, 18 k-points, spin-polarised): 18 to 22 s each on 16 vCPUs (AMD EPYC).", "Our DFT code, r²SCAN+rVV10 relaxation, 3 runs (80 atoms): from 33 s (8 k-points, 10 steps) to 41 s (18 k-points, 11 steps) on 16 vCPUs (AMD EPYC), summing to 1.9 min.", "Our DFT code, r²SCAN+rVV10 single point with band energies, 2 runs (80 atoms, 18 k-points): 18 s (bands at 21 k-points) and 61 s (bands at 76 k-points) on 16 vCPUs (AMD EPYC).", "Together these used 65 vCPU-minutes."]}}